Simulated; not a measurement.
{"formula": "Hf2InB", "space_group": "R-3m", "property": "plasma frequency and Fermi velocity", "method": {"name": "r²SCAN", "program": "The DFT code and BoltzTraP2 26.3.1", "known_error": "In our tests on 28 metals, its plasma frequencies missed the measured ones by 13% in the median and were mostly too high, most of all in the magnets Fe and FeSn, at 1.7 and 2.6 times the measured."}, "notes": ["BoltzTraP2 interpolated the bands from 319 irreducible k-points. The sums over the Fermi surface are at 300 K, without spin–orbit coupling. The plasma frequency is Drude's, unscreened. All electrons are taken to have one mean free path λ, which isn't calculated. Correlations that make electrons heavier are left out."], "structure": {"cell": {"a": 3.403, "c": 22.599}, "sites": [["Hf", "6c", 0, 0, 0.2228], ["In", "3a", 0, 0, 0], ["B", "3b", 0, 0, 0.5]], "relaxed_in": "r²SCAN", "starting_structure": "a calculated one from the Alexandria database"}, "values": {"plasma_frequency_eV": 4.71, "rms_fermi_velocity_1e5_m_per_s": 6.13, "resistivity_times_mean_free_path_1e-16_ohm_m2": 13.8, "lowest_plasma_frequency_eV": 3.3, "highest_plasma_frequency_eV": 5.28, "resistivity_times_mean_free_path_along_best_axis_1e-16_ohm_m2": 11.1, "resistivity_times_mean_free_path_along_worst_axis_1e-16_ohm_m2": 26.4}, "ground_state": {"method": "r²SCAN", "program": "dft", "energy_above_hull_meV_per_atom": 63, "magnetic_order": "none"}, "notes_on_the_results": {"notes": ["The plasma frequency is 5.28 eV in the ab plane and 3.30 along c, with a root mean square of 4.71. On their own k-mesh, these sums have 0.43 states per eV and atom at the Fermi level.", "The resistivity times λ is 11.1 × 10⁻¹⁶ Ω m² in the ab plane and 26.4 along c, with a harmonic mean of 13.8."]}, "run_times": {"this_property": ["r²SCAN single point with band energies, 3 runs (4 atoms, 722 k-points): from 7 s (bands at 320 k-points) to 18 s (bands at 319 k-points) on 4 vCPUs (AMD EPYC), summing to 36 s.", "BoltzTraP2, band interpolation and Boltzmann transport, 2 runs (4 atoms, 3 bands): 6 s (104 irreducible k-points) and 6 s (319 irreducible k-points) on 4 vCPUs (AMD EPYC).", "Together these used 3.2 vCPU-minutes."]}}